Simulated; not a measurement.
{"formula": "Bi3O4Cl", "space_group": "C2/c", "property": "relaxed structure and ground state", "method": {"name": "RPBE", "program": "dft", "in_general": "The crystal is relaxed with density functional theory in a plane-wave PAW code, using RPBE, a GGA functional, with spin. DFT starts from a learned potential's guess (PET-MAD or PET-OMat) where that lies near the starting structure, and from the starting structure too where the guess goes far. A few collinear magnetic orders are tried wherever a moment survives, and the relaxation keeps the starting symmetry unless such an order lowers it. All this is at 0 K, for perfectly ordered crystals, without zero-point energy, spin–orbit coupling, a Hubbard U or long-range dispersion forces.", "caveats": ["Spin–orbit coupling, which is left out, may narrow this gap. In our tests on 266 insulators with bismuth, pooled over methods from PBE and r²SCAN to hybrids and G₀W₀, it took 0.45 eV off the gap in the median, and up to 1.7."]}, "values": {"volume_Å3_per_atom": 21.56, "density_g_per_cm3": 6.99, "formation_energy_eV_per_atom": -1.122, "band_gap_eV": 2.69, "least_direct_gap_eV": 2.69, "magnetic_order": "none"}, "structure": {"cell": {"a": 20.375, "b": 5.911, "c": 5.987, "beta": 106.9}, "sites": [["Bi", "4e", 0, 0.6836, 0.25], ["Bi", "8f", 0.1423, 0.1921, 0.4641], ["O", "8f", 0.0633, 0.4258, 0.4855], ["O", "8f", 0.0914, 0.0344, 0.1362], ["Cl", "4c", 0.25, 0.25, 0]], "relaxed_in": "RPBE", "starting_structure": "a measured one from the Crystallography Open Database", "before_relaxation": {"space_group": "C2/c", "cell": {"a": 19.281, "b": 5.648, "c": 5.695, "beta": 105.65}, "sites": [["Bi", "4e", 0, 0.7075, 0.25], ["Bi", "8f", 0.1466, 0.2078, 0.4332], ["O", "8f", 0.0651, 0.4337, 0.4794], ["O", "8f", 0.0931, 0.0381, 0.1074], ["Cl", "4c", 0.25, 0.25, 0]]}}, "measured": ["Measured at an unlisted temperature: a = 19.281 Å, b = 5.648 Å, c = 5.695 Å and β = 105.65° (Zeitschrift für Kristallographie - New Crystal Structures 213, 695, 1998; COD 8101670). The relaxed volume is 15.5% larger. In the measured cell, the relaxed fractional coordinates put every atom within 0.24 Å of its measured place."], "notes_on_the_results": {"notes": ["Relaxed Bi₃O₄Cl: space group C2/c, 16 atoms in the primitive cell, 21.56 Å³ per atom, 6.99 g/cm³", "Neighbours: Bi1 has 8 O (4 at 2.22 to 2.40 and 4 at 3.00 to 3.01 Å). Bi2 has 3 O (1 at 2.13 and 2 at 2.15 Å), 4 Cl (2 at 3.34 to 3.38 and 2 at 3.93 to 4.02 Å) and 3 Bi (2 at 3.76 and 1 at 3.84 Å) [1 more O at 3.64 Å]. O1 has 3 Bi (1 at 2.15, 1 at 2.22 and 1 at 2.40 Å). O2 has 4 Bi (2 at 2.13 to 2.15 and 2 at 3.00 to 3.01 Å, the nearest two 123° apart). Cl has 8 Bi (4 at 3.34 to 3.38 and 4 at 3.93 to 4.02 Å). The shortest Bi–Bi distance is 3.70 Å.", "Formation energy: −1.122 eV per atom, from rhombohedral Bi (space group R-3m), O₂ molecules and Cl₂ molecules.", "Magnetism: no moments survive from a start with parallel spins.", "Band gap (RPBE): 2.69 eV, direct, at the zone-boundary point k = (1, 0, 0). Spin–orbit coupling, which is left out, may narrow this gap. In our tests on 266 insulators with bismuth, pooled over methods from PBE and r²SCAN to hybrids and G₀W₀, it took 0.45 eV off the gap in the median, and up to 1.7. Here k is in the reciprocal axes of the conventional cell."]}, "run_times": {"this_calculation": ["RPBE single point (16 atoms, 36 k-points, spin-polarised): 13 s on 4 vCPUs (AMD EPYC).", "RPBE relaxation (16 atoms, 36 k-points, 11 steps): 19 s on 4 vCPUs (AMD EPYC).", "RPBE relaxation (16 atoms, 128 k-points, 2 steps): 15 s on 16 vCPUs (AMD EPYC).", "RPBE single point with band energies (16 atoms, 32 k-points, bands at 78 k-points): 13 s on 16 vCPUs (AMD EPYC).", "RPBE single point with band energies (16 atoms, 32 k-points, bands at 40 k-points): 9 s on 4 vCPUs (AMD EPYC).", "Together these used 10 vCPU-minutes."]}}